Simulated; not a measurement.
{"formula": "Ga2GeSe", "space_group": "I-42d", "property": "quasiparticle band gap", "method": {"name": "G₀W₀ from r²SCAN, without phonons or spin–orbit coupling, but for the values that name the coupling", "program": "dft", "known_error": "In our tests on 44 semiconductors without heavy atoms, none an oxide, G₀W₀ from r²SCAN missed the measured band gap by 0.15 eV on average, and was more often too wide."}, "notes": ["For the gap with spin–orbit coupling, each band edge is moved as the coupling moves it in r²SCAN.", "The DFT code gives the quasiparticle levels, and our own scripts extrapolate them in plane waves and k-points and interpolate them onto a denser mesh of k-points.", "Coordinates of k are in the reciprocal axes of the conventional cell."], "caution": "Some of these results are doubtful; see the notes after them.", "structure": {"cell": {"a": 5.728, "c": 11.579}, "sites": [["Ga", "8d", 0.2283, 0.25, 0.125], ["Ge", "4a", 0, 0, 0], ["Se", "4b", 0, 0, 0.5]], "relaxed_in": "r²SCAN", "starting_structure": "a calculated one from the Alexandria database"}, "values": {"band_gap_eV": 1.24, "gap_type": "direct, or nearly so", "valence_top_at": "Γ", "conduction_bottom_at": "Γ", "least_direct_gap_eV": 1.24, "numerical_error_eV": 0.07, "quasiparticle_weight_at_valence_top": 0.76, "quasiparticle_weight_at_conduction_bottom": 0.77, "gap_between_the_same_states_in_r²SCAN_eV": 0.84, "gap_between_the_same_states_with_bare_exchange_eV": 5.8, "band_gap_with_spin_orbit_eV": 1.15, "least_direct_gap_with_spin_orbit_eV": 1.15}, "ground_state": {"method": "r²SCAN", "program": "dft", "energy_above_hull_meV_per_atom": 0, "band_gap_eV": 0.84, "magnetic_order": "none"}, "notes_on_the_results": {"notes": ["Other k-points, in another valley or along a flat band, lie so near an edge in energy that whether the gap is direct is too close to tell. Taken at face value, the valence band is 0.04 eV lower at a point near k = (0.2, 0.2, 0) than at Γ.", "On 75 k-points, with the screening and the empty bands cut off at 100 eV, G₀W₀'s gap is an unconverged 1.34 eV. Extrapolating the mesh, from 32 and 75 points, changes that by +0.05 eV. Extrapolating the basis, by runs with harder PAW files and cutoffs of up to 260 eV on a coarser mesh, and by a remainder that is fitted to higher cutoffs in small cells, changes it by −0.14 eV. The numerical error is about ±0.07 eV, mostly from the basis."]}, "run_times": {"this_property": ["G₀W₀@r²SCAN quasiparticle energies with their ground state, 5 runs (8 atoms): from 14 s (4 k-points, 487 bands, 100 eV screening cutoff) to 2.0 min (4 k-points, 1,881 bands, 260 eV screening cutoff) on 4 vCPUs (AMD EPYC), summing to 4.6 min.", "G₀W₀@r²SCAN quasiparticle energies with their ground state (8 atoms, 75 k-points, 487 bands, 100 eV screening cutoff): 29 s on 16 vCPUs (AMD EPYC).", "r²SCAN single point with band energies (8 atoms, 147 k-points, bands at 11 k-points): 15 s on 4 vCPUs (Intel Xeon Platinum 8488C).", "r²SCAN+SOC single point with band energies (8 atoms, 75 k-points, with a search for the band edges over many further k-points): 27 s on 4 vCPUs (Intel Xeon 6975P-C).", "Together these used 29 vCPU-minutes."]}}